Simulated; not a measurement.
{"formula": "CuFeS2", "space_group": "I-42d", "property": "the optical frequencies, with the atoms that move in each", "method": {"name": "lattice dynamics at Γ, starting from the crystal as relaxed in PBE+U (U = 3.5 eV on Fe)", "program": "our DFT code", "run_in": "PBE+U", "as_run": ["Our DFT code calculated the vibrations at Γ by perturbation theory in PBE+U, for the relaxed crystal, in its magnetic order."], "in_general": "The harmonic frequencies at the zone centre of the primitive cell are calculated in the ground state's own method and magnetic order, for a metal or an insulator. They leave out the longitudinal shift, anharmonicity and the rest of the zone, so they can't show that a crystal is stable. Against 15 or more crystals' measurements, r²SCAN's and HSE06's highest frequency was typically 2 or 3% off, more if soft. Our DFT code gives the force constants, or VASP the forces on displaced atoms, from which our own scripts take them. The scripts impose the crystal's symmetry and the acoustic sum rule, and find the modes."}, "notes": ["Our DFT code calculated the vibrations at Γ by perturbation theory in PBE+U, for the relaxed crystal, in its magnetic order."], "values": {"lowest_optical_vibration_at_Γ_in_cm⁻¹": 82, "highest_vibration_at_Γ_without_the_longitudinal_shift_in_cm⁻¹": 317}, "structure": {"cell": {"a": 5.255, "c": 11.077}, "sites": [["Cu", "4a", 0, 0, 0], ["Fe", "4b", 0, 0, 0.5], ["S", "8d", 0.2396, 0.25, 0.125]], "relaxed_in": "PBE+U (U = 3.5 eV on Fe)", "starting_structure": "a measured one from the Crystallography Open Database"}, "notes_on_the_results": {"notes": ["Optical vibrations at Γ in cm⁻¹, each with the element that has the largest share of its kinetic energy: 82 (×2, 61% Cu), 90 (×2, 51% Fe), 100 (40% Cu), 103 (49% Cu), 177 (×2, 54% Cu), 198 (49% Fe), 260 (100% S), 264 (×2, 70% S), 273 (100% S), 273 (73% S), 289 (100% S), 289 (×2, 72% S), 303 (×2, 76% S), 306 (75% S), 317 (70% S).", "Each element's frequency in cm⁻¹, if one of its atoms moved in every primitive cell, all in step, with the other atoms held, as a root mean square over sites and directions: Cu 148, Fe 187 and S 257. The root mean square of all the frequencies at Γ, with the three acoustic ones as zero, is 218 cm⁻¹."]}, "run_times": {"this_calculation": ["Our DFT code, PBE+U DFPT Γ-point phonons with their ground state (8 atoms, 600 k-points, spin-polarised): 19 min on 16 vCPUs (Intel Xeon)."]}}